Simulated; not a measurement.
{"material": "TiN(001) on Al₂O₃(11−20) (corundum structure)", "family": "metal films on oxides and halides", "design": {"metal": "TiN(001)", "substrate": "Al2O3(11-20)"}, "interface": "TiN(001) on Al₂O₃(11−20) (corundum structure)", "metal_structure": "rock salt", "model": "A clean film on a clean face, at 0 K. It is strained to a common cell with at least six of its atoms to a layer, and never to a smaller one or a multiple of that, even where the two lattices match, so it usually meets the face at many different sites. The work of adhesion is the work to part them, or twice the metal's surface energy if that is less. The contact angle follows from it by the Young–Dupré equation.", "method": "r²SCAN+rVV10 with PAW at 450 eV, in the DFT code. The learned potential PET-MAD searched for the face's reconstruction and the film's placing, and DFT relaxed the lowest that it found, with the ceramic's lower half held and the film's outer layers rigid. There is no dipole correction. Each material's crystal and surface energy, and an insulator's band edges, were calculated once beforehand, and aren't among this design's timed runs.", "check_against_measurements": {"summary": "The work of adhesion was compared with published wetting, mostly read at second hand (Harding 1970, Ogino 1973, Li 1992, Gladkikh 2015, and others). Nearly all is of liquid drops, whose works were divided by 0.78, the median ratio of the liquids' measured tensions to the calculated surface energies. On 46 pairs, changes were 0.73 J/m² off, against 0.84 for predicting none, but changes of substrate alone were no better than predicting none, and Fe, Co and Ni on silica came out about 1 J/m² too low. So the least change is supported only for a change of metal. A single contact angle, fitted to all pairs, does better, at 0.60. Pairs that reacted in the laboratory were left out, though some are allowed here, such as Ti on MgO. The angle was not scored, and the height and the barrier are unchecked. Three pairs that were found later, on Y₂O₃ and BaTiO₃, were missed by 0.4 to 0.6 J/m², and leave those figures nearly as they are. Only 16 of the listed crystals were compared, so the rest are unchecked, as are films of Sb, Bi and compounds.", "properties": {"work of adhesion": {"bar": "missed, with an error in a change of 0.73 J/m² where at most 0.45 was allowed, and 73% of signs right where 80% were needed", "least_change_taken_as_resolved": "0.8 J/m²"}}, "failed": {"a work of adhesion's change between two substrates": "an error in a change of 0.68 J/m², against a bar of 0.45 and 0.60 for predicting no change"}}, "warnings": ["The film is perfectly ordered, and none of its elements is let gather at a face. Its contact angle is only formal."], "work_of_adhesion_J_per_m2": 0.93, "work_to_part_J_per_m2": 0.93, "work_to_part_before_sides_relax_J_per_m2": 1.93, "work_to_part_by_PET_MAD_J_per_m2": 0.43, "given_back_as_sides_relax_J_per_m2": {"film": 0.37, "ceramic": 0.62}, "contact_angle_degrees": 118, "metal_surface_energy_J_per_m2": 1.78, "ceramic_surface_energy_mean_of_both_faces_J_per_m2": 2.51, "first_layer_above_highest_ceramic_atom_angstrom": 2.06, "first_layer_to_nearest_ceramic_atom": {"N–O": {"least_angstrom": 2.44, "mean_angstrom": 2.71, "film_atoms": 8, "film_atoms_near_the_least": 7, "near_means_within_angstrom": 0.35}, "N–Al": {"least_angstrom": 2.91, "mean_angstrom": 3.03, "film_atoms": 8, "film_atoms_near_the_least": 8, "near_means_within_angstrom": 0.35}, "Ti–O": {"least_angstrom": 2.16, "mean_angstrom": 2.57, "film_atoms": 8, "film_atoms_near_the_least": 5, "near_means_within_angstrom": 0.35}, "Ti–Al": {"least_angstrom": 2.97, "mean_angstrom": 3.31, "film_atoms": 8, "film_atoms_near_the_least": 5, "near_means_within_angstrom": 0.35}}, "in_the_top_angstrom_of_a_cell_of_the_bare_face": "3 O and 4 Al", "area_angstrom2": 71.2, "film_principal_strains": [0.0487, -0.0496], "angle_as_laid_between_film_shortest_in_plane_bond_and_face_shortest_repeat_degrees": 12.5, "k_mesh": [4, 3, 1], "electron_barrier_with_HSE06_edges_eV": 2.62, "ceramic_HSE06_gap_on_its_mesh_eV": 8.16, "barrier_range_over_the_middle_atoms_eV": 0.66, "barrier_definition": "The bulk's HSE06 conduction edge, lined up on the electrostatic potential at the slab's middle atoms, less the slab's r²SCAN+rVV10 Fermi level. The range is the span of those atoms' line-ups. That span is between single sites of a thin, relaxed slab, and isn't the mean's error. In 173 test designs the innermost atoms alone moved the mean by at most about 0.25 eV.", "bulk_HSE06_and_r2SCAN_edges_seconds_on_16_CPUs": 27, "structure_relaxed_by_PET_MAD": {"cell_angstrom": [[-6.986, 0.0, 0.0], [-1.041, -10.188, 0.0], [0.0, 0.0, 28.587]], "elements": ["O", "O", "O", "O", "O", "O", "Al", "Al", "Al", "Al", "Al", "Al", "Al", "Al", "O", "O", "O", "O", "O", "O", "O", "O", "O", "O", "O", "O", "Al", "Al", "Al", "Al", "Al", "Al", "Al", "Al", "O", "O", "O", "O", "O", "O", "O", "O", "O", "O", "O", "O", "Al", "Al", "Al", "Al", "Al", "Al", "Al", "Al", "O", "O", "O", "O", "O", "O", "O", "O", "O", "O", "O", "O", "Al", "Al", "Al", "Al", "Al", "Al", "Al", "Al", "O", "O", "O", "O", "O", "O", "Ti", "Ti", "Ti", "Ti", "Ti", "Ti", "Ti", "Ti", "N", "N", "N", "N", "N", "N", "N", "N", "Ti", "Ti", "Ti", "Ti", "Ti", "Ti", "Ti", "Ti", "N", "N", "N", "N", "N", "N", "N", "N", "Ti", "Ti", "Ti", "Ti", "Ti", "Ti", "Ti", "Ti", "N", "N", "N", "N", "N", "N", "N", "N", "Ti", "Ti", "Ti", "Ti", "Ti", "Ti", "Ti", "Ti", "N", "N", "N", "N", "N", "N", "N", "N"], "positions_angstrom": [[-2.269, -5.097, 5.5], [-1.748, -0.003, 5.5], [-4.524, -3.286, 5.752], [-5.044, -8.379, 5.752], [-6.476, -1.809, 5.753], [-6.997, -6.903, 5.753], [-2.913, -3.767, 6.387], [-3.434, -8.861, 6.387], [-1.103, -1.332, 6.388], [-1.623, -6.426, 6.388], [-4.738, -1.608, 6.476], [-5.259, -6.702, 6.476], [-6.262, -3.488, 6.475], [-6.782, -8.582, 6.475], [-1.038, -3.317, 7.044], [-1.558, -8.411, 7.044], [-2.978, -1.778, 7.046], [-3.499, -6.872, 7.046], [-5.76, -5.094, 7.277], [-5.24, -0.0, 7.277], [-5.5, -2.548, 7.971], [-6.021, -7.641, 7.971], [-0.75, -0.761, 8.097], [-1.271, -5.855, 8.097], [-3.264, -4.333, 8.097], [-3.785, -9.427, 8.097], [-6.073, -1.021, 8.82], [-6.594, -6.115, 8.82], [-4.927, -4.073, 8.821], [-5.447, -9.167, 8.821], [-1.46, -4.03, 8.76], [-1.98, -9.124, 8.76], [-2.555, -1.064, 8.76], [-3.076, -6.158, 8.76], [-6.75, -4.314, 9.521], [-7.271, -9.407, 9.521], [-4.249, -0.78, 9.521], [-4.77, -5.874, 9.521], [-2.007, -2.547, 9.713], [-2.527, -7.641, 9.713], [-2.256, -5.094, 10.318], [-1.733, -0.002, 10.288], [-4.522, -3.338, 10.508], [-5.044, -8.404, 10.491], [-6.489, -1.762, 10.514], [-7.013, -6.828, 10.52], [-2.821, -3.607, 11.209], [-3.347, -8.694, 11.158], [-1.206, -1.496, 11.2], [-1.728, -6.582, 11.224], [-4.668, -1.512, 11.15], [-5.191, -6.585, 11.188], [-6.336, -3.577, 11.16], [-6.854, -8.653, 11.123], [-1.005, -3.302, 11.936], [-1.525, -8.391, 11.878], [-2.997, -1.773, 11.882], [-3.505, -6.875, 11.926], [-5.76, -5.069, 12.109], [-5.236, 0.02, 12.018], [-5.432, -2.486, 12.773], [-5.969, -7.555, 12.747], [-0.792, -0.797, 13.01], [-1.329, -5.92, 13.141], [-3.215, -4.316, 12.918], [-3.774, -9.457, 12.814], [-5.959, -0.905, 13.533], [-6.512, -6.003, 13.641], [-4.928, -4.095, 13.528], [-5.503, -9.143, 13.463], [-1.441, -3.854, 13.631], [-1.905, -9.096, 13.495], [-2.689, -1.106, 13.546], [-3.129, -6.41, 13.658], [-6.719, -4.234, 14.272], [-7.254, -9.375, 14.142], [-4.245, -0.558, 14.309], [-4.706, -5.805, 14.362], [-2.281, -2.521, 14.501], [-2.736, -7.936, 14.509], [-8.662, -4.934, 16.931], [-6.037, -3.619, 16.816], [-10.02, -2.408, 16.684], [-9.974, -8.654, 16.707], [-7.206, -7.485, 16.873], [-11.519, -6.134, 16.744], [-8.47, -11.249, 16.897], [-12.672, -10.051, 16.752], [-8.028, -3.012, 16.777], [-5.377, -1.728, 16.631], [-10.539, -10.625, 16.642], [-9.318, -6.775, 16.782], [-6.616, -5.562, 16.708], [-10.794, -4.257, 16.656], [-7.869, -9.354, 16.765], [-12.105, -8.097, 16.572], [-10.84, -4.249, 18.828], [-8.076, -2.986, 18.895], [-5.277, -1.729, 18.832], [-12.056, -8.102, 18.809], [-9.412, -6.81, 18.882], [-6.511, -5.562, 18.868], [-10.625, -10.62, 18.818], [-7.813, -9.37, 18.879], [-8.693, -4.913, 18.881], [-5.953, -3.626, 18.836], [-10.167, -2.358, 18.794], [-9.958, -8.728, 18.806], [-7.21, -7.452, 18.848], [-11.452, -6.176, 18.819], [-8.473, -11.267, 18.861], [-12.7, -10.003, 18.805], [-8.694, -4.904, 20.974], [-5.945, -3.631, 20.974], [-10.181, -2.357, 20.974], [-9.958, -8.725, 20.974], [-7.208, -7.451, 20.974], [-11.444, -6.178, 20.974], [-8.472, -11.272, 20.974], [-12.708, -9.998, 20.974], [-8.063, -2.994, 20.974], [-5.313, -1.721, 20.974], [-10.59, -10.635, 20.974], [-9.326, -6.815, 20.974], [-6.576, -5.541, 20.974], [-10.812, -4.268, 20.974], [-7.84, -9.362, 20.974], [-12.076, -8.088, 20.974], [-10.812, -4.268, 23.087], [-8.063, -2.994, 23.087], [-5.313, -1.721, 23.087], [-12.076, -8.088, 23.087], [-9.326, -6.815, 23.087], [-6.576, -5.541, 23.087], [-10.59, -10.635, 23.087], [-7.84, -9.362, 23.087], [-8.694, -4.904, 23.087], [-5.945, -3.631, 23.087], [-10.181, -2.357, 23.087], [-9.958, -8.725, 23.087], [-7.208, -7.451, 23.087], [-11.444, -6.178, 23.087], [-8.472, -11.272, 23.087], [-12.708, -9.998, 23.087]]}, "structure_relaxed_by_DFT": {"cell_angstrom": [[-6.986, 0.0, 0.0], [-1.041, -10.188, 0.0], [0.0, 0.0, 28.587]], "elements": ["O", "O", "O", "O", "O", "O", "Al", "Al", "Al", "Al", "Al", "Al", "Al", "Al", "O", "O", "O", "O", "O", "O", "O", "O", "O", "O", "O", "O", "Al", "Al", "Al", "Al", "Al", "Al", "Al", "Al", "O", "O", "O", "O", "O", "O", "O", "O", "O", "O", "O", "O", "Al", "Al", "Al", "Al", "Al", "Al", "Al", "Al", "O", "O", "O", "O", "O", "O", "O", "O", "O", "O", "O", "O", "Al", "Al", "Al", "Al", "Al", "Al", "Al", "Al", "O", "O", "O", "O", "O", "O", "Ti", "Ti", "Ti", "Ti", "Ti", "Ti", "Ti", "Ti", "N", "N", "N", "N", "N", "N", "N", "N", "Ti", "Ti", "Ti", "Ti", "Ti", "Ti", "Ti", "Ti", "N", "N", "N", "N", "N", "N", "N", "N", "Ti", "Ti", "Ti", "Ti", "Ti", "Ti", "Ti", "Ti", "N", "N", "N", "N", "N", "N", "N", "N", "Ti", "Ti", "Ti", "Ti", "Ti", "Ti", "Ti", "Ti", "N", "N", "N", "N", "N", "N", "N", "N"], "positions_angstrom": [[-2.269, -5.097, 5.5], [-1.748, -0.003, 5.5], [-4.524, -3.286, 5.752], [-5.044, -8.379, 5.752], [-6.476, -1.809, 5.753], [-6.997, -6.903, 5.753], [-2.913, -3.767, 6.387], [-3.434, -8.861, 6.387], [-1.103, -1.332, 6.388], [-1.623, -6.426, 6.388], [-4.738, -1.608, 6.476], [-5.259, -6.702, 6.476], [-6.262, -3.488, 6.475], [-6.782, -8.582, 6.475], [-1.038, -3.317, 7.044], [-1.558, -8.411, 7.044], [-2.978, -1.778, 7.046], [-3.499, -6.872, 7.046], [-5.76, -5.094, 7.277], [-5.24, -0.0, 7.277], [-5.5, -2.548, 7.971], [-6.021, -7.641, 7.971], [-0.75, -0.761, 8.097], [-1.271, -5.855, 8.097], [-3.264, -4.333, 8.097], [-3.785, -9.427, 8.097], [-6.073, -1.021, 8.82], [-6.594, -6.115, 8.82], [-4.927, -4.073, 8.821], [-5.447, -9.167, 8.821], [-1.46, -4.03, 8.76], [-1.98, -9.124, 8.76], [-2.555, -1.064, 8.76], [-3.076, -6.158, 8.76], [-6.75, -4.314, 9.521], [-7.271, -9.407, 9.521], [-4.249, -0.78, 9.521], [-4.77, -5.874, 9.521], [-2.007, -2.547, 9.713], [-2.527, -7.641, 9.713], [-2.259, -5.093, 10.272], [-1.739, -0.007, 10.264], [-4.517, -3.331, 10.476], [-5.026, -8.406, 10.456], [-6.504, -1.767, 10.486], [-7.008, -6.844, 10.47], [-2.804, -3.617, 11.226], [-3.34, -8.681, 11.167], [-1.212, -1.51, 11.21], [-1.721, -6.579, 11.226], [-4.678, -1.526, 11.148], [-5.152, -6.586, 11.2], [-6.361, -3.574, 11.192], [-6.836, -8.64, 11.133], [-1.029, -3.307, 11.964], [-1.527, -8.436, 11.83], [-3.006, -1.762, 11.848], [-3.485, -6.876, 11.933], [-5.75, -5.064, 12.071], [-5.239, 0.014, 11.994], [-5.444, -2.487, 12.719], [-5.986, -7.577, 12.67], [-0.789, -0.786, 12.999], [-1.237, -5.98, 12.923], [-3.256, -4.326, 12.86], [-3.797, -9.469, 12.793], [-5.963, -0.907, 13.511], [-6.52, -5.993, 13.556], [-4.924, -4.104, 13.513], [-5.505, -9.108, 13.475], [-1.557, -3.964, 13.811], [-1.889, -9.101, 13.452], [-2.714, -1.066, 13.492], [-2.988, -6.276, 13.775], [-6.661, -4.203, 14.267], [-7.244, -9.343, 14.116], [-4.28, -0.558, 14.269], [-4.766, -5.878, 14.291], [-2.38, -2.47, 14.445], [-2.719, -7.956, 14.446], [-8.889, -5.096, 16.534], [-6.273, -3.752, 16.47], [-10.208, -2.569, 16.437], [-10.15, -8.759, 16.465], [-7.408, -7.655, 16.607], [-11.733, -6.256, 16.482], [-8.738, -11.373, 16.641], [-12.739, -10.24, 16.463], [-8.223, -3.165, 16.59], [-5.596, -1.844, 16.359], [-10.75, -10.755, 16.493], [-9.556, -6.907, 16.646], [-6.802, -5.727, 16.474], [-11.036, -4.373, 16.472], [-8.133, -9.485, 16.59], [-12.29, -8.247, 16.319], [-11.067, -4.376, 18.583], [-8.261, -3.157, 18.656], [-5.48, -1.874, 18.558], [-12.281, -8.234, 18.55], [-9.617, -6.919, 18.655], [-6.73, -5.702, 18.609], [-10.855, -10.743, 18.609], [-7.992, -9.516, 18.642], [-8.904, -5.045, 18.626], [-6.166, -3.766, 18.573], [-10.36, -2.499, 18.565], [-10.164, -8.857, 18.588], [-7.422, -7.59, 18.601], [-11.664, -6.309, 18.585], [-8.684, -11.409, 18.609], [-12.908, -10.142, 18.571], [-8.9, -5.04, 20.732], [-6.15, -3.767, 20.732], [-10.386, -2.494, 20.732], [-10.163, -8.861, 20.732], [-7.414, -7.587, 20.732], [-11.65, -6.314, 20.732], [-8.677, -11.408, 20.732], [-12.913, -10.134, 20.732], [-8.268, -3.13, 20.732], [-5.518, -1.857, 20.732], [-10.795, -10.771, 20.732], [-9.532, -6.951, 20.732], [-6.782, -5.677, 20.732], [-11.018, -4.404, 20.732], [-8.045, -9.498, 20.732], [-12.281, -8.224, 20.732], [-11.018, -4.404, 22.844], [-8.268, -3.13, 22.844], [-5.518, -1.857, 22.844], [-12.281, -8.224, 22.844], [-9.532, -6.951, 22.844], [-6.782, -5.677, 22.844], [-10.795, -10.771, 22.844], [-8.045, -9.498, 22.844], [-8.9, -5.04, 22.844], [-6.15, -3.767, 22.844], [-10.386, -2.494, 22.844], [-10.163, -8.861, 22.844], [-7.414, -7.587, 22.844], [-11.65, -6.314, 22.844], [-8.677, -11.408, 22.844], [-12.913, -10.134, 22.844]]}, "run_times": ["search of a film's placings with PET-MAD (144 atoms): 113 s on 16 vCPUs (AMD EPYC).", "r²SCAN+rVV10 relaxation of a slab, 5 runs (64 to 144 atoms): 62 to 1,085 s each on 16 vCPUs (AMD EPYC).", "r²SCAN+rVV10 levels of a slab (144 atoms): 89 s on 16 vCPUs (AMD EPYC)."]}